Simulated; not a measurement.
{"formula": "C8H24AuIP2", "space_group": "Cmcm", "property": "Mössbauer parameters", "of": {"nucleus": "197Au"}, "method": {"name": "r²SCAN+rVV10", "program": "dft", "known_error": "Those of linear gold(I) were 11 to 38% too small, and those of square-planar gold(III) up to 1.9 mm/s off, most of all where the measured one is near zero."}, "notes": ["Spin–orbit coupling is left out, which can move the gradients at and beside Au and I. In our tests it moved some heavy elements' by next to nothing, and Bi's in Bi₂Se₃ by over half.", "The line was fitted to shifts from −1.47 to +2.45 mm/s, so one outside that range may be further off.", "The remaining notes are on the crystal's structure and ground state.", "In a crystal of molecules, the gap in r²SCAN+rVV10 was typically 35 to 45% narrower than by G₀W₀ in our tests.", "With spin–orbit coupling a gap in r²SCAN+rVV10 is usually too narrow, so it needn't be nearer the real one than the gap without."], "values": {"sites": {"Au": {"isomer_shift_mm_per_s": null, "quadrupole_splitting_mm_per_s": 7.76, "Vzz_1e21_V_per_m2": 73.1, "asymmetry": 0.06, "Vzz_axis": "along c"}}}, "structure": {"cell": {"a": 10.907, "b": 20.397, "c": 7.392}, "sites": [["Au", "4c", 0, 0.0701, 0.25], ["C", "8g", 0.1266, 0.9923, 0.25], ["C", "8g", 0.1508, 0.2304, 0.25], ["C", "16h", 0.2693, 0.1288, 0.0562], ["P", "8g", 0.1705, 0.1426, 0.25], ["H", "8g", 0.2225, 0.0071, 0.25], ["H", "8g", 0.2422, 0.2526, 0.25], ["H", "16h", 0.1012, 0.245, 0.1286], ["H", "16h", 0.108, 0.0374, 0.6306], ["H", "16h", 0.149, 0.3406, 0.5718], ["H", "16h", 0.2198, 0.1429, 0.5662], ["H", "16h", 0.2044, 0.4226, 0.5465], ["I", "4c", 0, 0.7888, 0.25]], "relaxed_in": "r²SCAN+rVV10", "starting_structure": "a calculated one from the Materials Project"}, "ground_state": {"method": "r²SCAN+rVV10", "program": "dft", "energy_above_hull_meV_per_atom": 55, "magnetic_order": "none"}, "notes_on_the_results": {"notes": ["The parameters are for atoms at rest. Velocities are for the γ ray of 77.3 keV. The splitting has the sign of eQVzz, for the ground level's tabulated quadrupole moment Q of +547 mb (Stone, IAEA, INDC(NDS)-0833, 2021).", "At Au the isomer shift comes out as +4.58 mm/s.", "By Löwdin's projections in the DFT code, Au's d orbitals hold 9.34 electrons, and dxy + dx²−y² − (dxz + dyz)/2 − dz² is −0.43, with z along the axis of Vzz. These counts move charge from anions to cations, so they compare only between sites with like neighbours, and to about 0.03 electron. A positive imbalance makes Vzz more positive, but uneven p orbitals, which aren't counted, often outweigh it.", "The isomer shift is against a source in Pt, from the density at the nucleus by a straight line that is fitted to the measured shifts of 12 sites. It misses those by nearly a fifth of their range, so the shift isn't given as a value."]}, "run_times": {"this_property": ["r²SCAN+rVV10 single point with electric field gradients (72 atoms, 48 k-points): 35 s on 4 vCPUs (Intel Xeon).", "r²SCAN+rVV10 single point (72 atoms, 48 k-points): 53 s on 16 vCPUs (Intel Xeon).", "Together these used 16 vCPU-minutes."]}}